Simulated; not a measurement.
{"formula": "CuPtO3", "space_group": "Cmmm", "property": "magnetic moments under pressure", "method": {"name": "r²SCAN, from cells of slightly less and more volume with the shape and atoms relaxed, at 0 K", "program": "dft", "known_error": "In our tests of r²SCAN on three strongly magnetic metals, the net moment's fall with pressure was within 12% of the measured one in two of them, but three times too small in YFe₂, and in 29 crystals whose d ln m/d ln V was 1 or more, another meta-GGA found no magnetic order in half, and typically differed by a factor of two in the rest."}, "notes": ["The remaining notes are on the crystal's structure and ground state.", "r²SCAN binds monovalent Cu in oxides too weakly against divalent Cu and the metal, by about 0.1 eV for each Cu atom in our test against measurement. So it makes Cu₂O unstable against CuO and Cu, though the real one is stable.", "The ground state's two gaps alone don't show whether spin–orbit coupling has inverted the bands.", "Without a U, r²SCAN can turn an insulating oxide or halide with moments into a metal.", "r²SCAN can give a metal moments that are too large, or that the real one lacks, and can choose the wrong order."], "caution": "Some of these results are doubtful; see the notes after them.", "structure": {"cell": {"a": 7.005, "b": 9.876, "c": 3.116}, "sites": [["Cu", "2a", 0, 0, 0], ["Cu", "2b", 0.5, 0, 0], ["Pt", "4f", 0.25, 0.25, 0.5], ["O", "4j", 0, 0.1421, 0.5], ["O", "8p", 0.1976, 0.3716, 0]], "relaxed_in": "r²SCAN", "starting_structure": "a calculated one from the Alexandria database"}, "values": {"log_moment_slope_with_log_volume": 0.06, "hydrostatic_bulk_modulus_GPa": 212}, "ground_state": {"method": "r²SCAN", "program": "dft", "energy_above_hull_meV_per_atom": 2, "magnetic_order": "antiferromagnetic"}, "notes_on_the_results": {"notes": ["With 2% less and more volume (steps of 0.02 in ln V), and the shape and atoms relaxed, in the same magnetic order, the pressure changes by +4.44 and −4.05 GPa, which is a bulk modulus of 212 GPa. Each 1% of volume changes a by 0.42%, b by 0.26% and c by 0.32%.", "The integral of the spin density's size, which is 0.19 μB per atom, changes by −0.12% when squeezed and by +0.10% when stretched, so d ln m/d ln V is 0.06.", "In this method a strain lowers the structure's energy, so it is mechanically unstable, and these results are for it with its symmetry kept.", "Spin–orbit coupling may invert the bands, and these values, which leave it out, could then be far off."]}, "run_times": {"this_property": ["r²SCAN relaxation in a fixed cell, 6 runs (20 atoms, 8×8×8 k-mesh, spin-polarised): from 48 s (2 steps) to 95 s (3 steps) on 16 vCPUs (Intel Xeon), summing to 7.2 min."]}}